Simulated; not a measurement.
{"formula": "Sr2IrZn3", "space_group": "Fmmm", "property": "Mössbauer parameters", "of": {"nucleus": "193Ir"}, "method": {"name": "r²SCAN", "program": "dft", "known_error": "These runs use's own PAW data, which differ from the ground state's."}, "notes": ["Spin–orbit coupling is left out, which can move the gradients at and beside Ir. In our tests it moved some heavy elements' by next to nothing, and Bi's in Bi₂Se₃ by over half."], "structure": {"cell": {"a": 8.727, "b": 8.838, "c": 14.916}, "sites": [["Sr", "8f", 0.25, 0.25, 0.25], ["Sr", "8g", 0.2428, 0, 0], ["Ir", "8i", 0, 0, 0.1616], ["Zn", "8i", 0, 0, 0.3272], ["Zn", "16m", 0, 0.2479, 0.0856]], "relaxed_in": "r²SCAN", "starting_structure": "a calculated one from the Alexandria database"}, "values": {"sites": {"Ir": {"isomer_shift_mm_per_s": 1.16, "quadrupole_splitting_mm_per_s": 2.45, "Vzz_1e21_V_per_m2": 15.6, "asymmetry": 0.36, "Vzz_axis": "along a"}}}, "ground_state": {"method": "r²SCAN", "program": "dft", "energy_above_hull_meV_per_atom": 67, "magnetic_order": "none"}, "notes_on_the_results": {"notes": ["The parameters are for atoms at rest. Velocities are for the γ ray of 73 keV. The splitting has the sign of eQVzz, for the ground level's tabulated quadrupole moment Q of +751 mb (Stone, IAEA, INDC(NDS)-0833, 2021).", "By Löwdin's projections in the DFT code, Ir's d orbitals hold 8.52 electrons, and dxy + dx²−y² − (dxz + dyz)/2 − dz² is −0.02, with z along the axis of Vzz. These counts move charge from anions to cations, so they compare only between sites with like neighbours, and to about 0.03 electron. A positive imbalance makes Vzz more positive, but uneven p orbitals, which aren't counted, often outweigh it.", "The isomer shift is against Ir metal, from the density at the nucleus by a straight line that is fitted to the measured shifts of 7 sites. So few sites make the known error itself unsure, and five of them are complex ions, which we calculated in salts of our own choice."]}, "run_times": {"this_property": ["r²SCAN single point with electric field gradients (12 atoms, 600 k-points): 2.2 min on 4 vCPUs (Intel Xeon).", "r²SCAN single point with electric field gradients on a coarser k-mesh as a check (12 atoms, 360 k-points): 38 s on 4 vCPUs (Intel Xeon).", "r²SCAN single point (12 atoms, 360 k-points): 18 s on 16 vCPUs (AMD EPYC).", "Together these used 16 vCPU-minutes."]}}